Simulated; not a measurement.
{"formula": "Pd2AgAu3", "space_group": "Fddd", "property": "optical response and colour of a metal", "method": {"name": "r²SCAN", "program": "dft", "known_error": "In our tests on 21 metals, its reflectance near 633 nm missed the measured one by 4 percentage points in the median, but by 19 to 28 in copper, TiN and AuAl₂, and in an earlier test by 38 in VN."}, "notes": ["The spectrum is that of independent particles, without local fields or spin–orbit coupling. The free electrons' damping isn't calculated, but taken as 0.1 eV. The transitions between bands are smeared by 0.1 eV, and their lifetimes, which would smooth peaks and dips, are left out.", "A reflectance is a flat surface's at normal incidence, and the colour is that of its mirror reflection in daylight. They and ε are means over polarisations. The film is free-standing and has that mean ε, and the sunlight is AM1.5G. The sphere is far smaller than the wavelength, and a value for a range is a mean over photon energy.", "r²SCAN puts the filled d bands of Au too high, so any transitions from them begin too low, in a true metal by some tenths of an eV.", "The lowest plasmon is taken as the first energy at which ε₁ rises through zero with an ε₂ under 2, or under 5 if that zero is sharp."], "values": {"unscreened_plasma_energy_of_free_electrons_eV": 6.14, "least_unscreened_plasma_energy_over_polarisations_eV": 6.08, "polarisation_of_plasmon_and_onset": "none, as they are those of the mean ε", "lowest_plasmon_eV": null, "interband_onset_eV": null, "reflectance_percent": {"450 nm": 52, "550 nm": 55, "633 nm": 59, "650 nm": 60}, "permittivity_at_633_nm": {"ε1": -6.3, "ε2": 15}, "interband_ε2": {"0.5 eV": 34, "0.75 eV": 16, "1 eV": 19, "1.25 eV": 18, "1.5 eV": 17, "2 eV": 15, "3 eV": 10, "5 eV": 4.8}, "plasmonic_quality_−ε1/ε2_at_633_nm": 0.41, "colour_CIELAB": {"L*": 79, "a*": 1, "b*": 4, "C*": 4}, "sunlight_absorbed_by_an_opaque_piece_percent": 35, "daylight_through_a_10_nm_film_percent": 30, "width_of_hyperbolic_range_eV": 0.0, "absorption_of_a_small_sphere_in_water_um2_per_um3": {"400 to 700 nm": 21, "700 to 1350 nm": 5.8}, "mean_interband_ε2_from_800_to_2500_nm": 19}, "structure": {"origin_choice": 2, "cell": {"a": 5.705, "b": 8.117, "c": 17.122}, "sites": [["Pd", "16g", 0.125, 0.125, 0.4596], ["Ag", "8a", 0.125, 0.125, 0.125], ["Au", "8b", 0.125, 0.125, 0.625], ["Au", "16g", 0.125, 0.125, 0.2925]], "relaxed_in": "r²SCAN", "starting_structure": "a calculated one from the Alexandria database"}, "ground_state": {"method": "r²SCAN", "program": "dft", "energy_above_hull_meV_per_atom": 0, "magnetic_order": "none"}, "notes_on_the_results": {"notes": ["The free electrons' plasma energy is 6.14 eV (6.1 along a, 6.2 along b and 6.1 along c). The mean ε₁ first rises through zero at 5.89 eV, but with an ε₂ of 4.1 that is too damped to count as a plasmon. With such a loss a zero counts only if its width is under a fifth of its energy, and this one's width is more than that energy. The mean ε has no plasmon up to 24 eV.", "The mean ε₂ of the transitions between bands is already over 1 at 0.3 eV, the lowest energy that is looked at, so no onset is given.", "The absorption of a small sphere of it in water has no strong, clear peak between 0.5 and 5 eV, but rises to 86 μm² per μm³ by 5 eV. The sphere's plasmon needs ε₁ near −3.5 and a small ε₂.", "From 7.12 eV to 7.48 eV, ε₁ is negative for one polarisation and positive for another, and that is the widest of several such stretches. But to count as hyperbolic it has to be larger in size than ε₂ in both, and no such range is 0.05 eV wide. Within that stretch it comes nearest at 7.32 eV, where ε is 0.38 + 3.4i along a, −0.05 + 3.5i along b and 0.26 + 3.5i along c."]}, "run_times": {"this_property": ["r²SCAN single point with independent-particle optics (12 atoms, 288 k-points, 144-point k-mesh for the optics, 195 bands, k·p interpolation between the k-points): 2.0 min on 4 vCPUs (AMD EPYC)."]}}